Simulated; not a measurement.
{"formula": "MnMo6Te6", "space_group": "C2/m", "property": "electric field gradients and quadrupole couplings", "method": {"name": "r²SCAN+rVV10", "program": "dft", "known_error": "In our tests on 74 crystals, none a known magnet or with a U, 83 quadrupole couplings lay typically 10% from the measured ones, but small ones can be far off, and in four salts with nearly degenerate d orbitals Fe's Mössbauer splittings were mostly 1.6 to 3 times too large."}, "notes": ["The gradients are for atoms at rest. Vzz is the tensor's principal value of largest size. A coupling is the size of eQVzz/h, for the isotope's tabulated quadrupole moment Q (Stone, IAEA, INDC(NDS)-0833, 2021). A site's number counts its element's sites in the structure's order.", "Spin–orbit coupling is left out, which can move the gradients at and beside Te. In our tests it moved some heavy elements' by next to nothing, and Bi's in Bi₂Se₃ by over half.", "The gradients are those of the magnetic state, whose order, uneven filling of the orbitals or slight distortion can give a site a gradient or an asymmetry that the structure's symmetry forbids. Where it makes a site's atoms differ, the largest is given. An NQR line leaves out the hyperfine field of that order, which would split it.", "The remaining notes are on the crystal's structure and ground state.", "r²SCAN+rVV10 can give a metal moments that are too large, or that the real one lacks, and can choose the wrong order."], "caution": "The crystal's structure or ground state is in some doubt; see the notes after the results.", "structure": {"cell": {"a": 17.84, "b": 4.551, "c": 9.327, "beta": 121.22}, "sites": [["Mn", "2a", 0, 0, 0], ["Mo", "4i", 0.1512, 0, 0.9283], ["Mo", "4i", 0.2874, 0, 0.8848], ["Mo", "4i", 0.3124, 0, 0.1888], ["Te", "4i", 0.1194, 0, 0.6003], ["Te", "4i", 0.1753, 0, 0.2586], ["Te", "4i", 0.4657, 0, 0.1725]], "relaxed_in": "r²SCAN+rVV10", "starting_structure": "a guess, made by putting other elements into another crystal's structure, and relaxing or resizing it with learned potentials"}, "values": {"sites": {"Mn": {"Vzz_1e21_V_per_m2": -4.83, "asymmetry": 0.3, "Vzz_axis": "at 17° to its shortest bond (to Te)", "isotope": "55Mn", "quadrupole_coupling_size_MHz": 38.5, "highest_NQR_line_MHz": 11.4}, "Mo1": {"Vzz_1e21_V_per_m2": -5.62, "asymmetry": 0.37, "isotope": "95Mo", "quadrupole_coupling_size_MHz": 2.99, "highest_NQR_line_MHz": 0.874}, "Mo2": {"Vzz_1e21_V_per_m2": -7.29, "asymmetry": 0.74, "isotope": "95Mo", "quadrupole_coupling_size_MHz": 3.88, "highest_NQR_line_MHz": 1.07}, "Mo3": {"Vzz_1e21_V_per_m2": -7.82, "asymmetry": 0.19, "isotope": "95Mo", "quadrupole_coupling_size_MHz": 4.16, "highest_NQR_line_MHz": 1.24}, "Te1": {"Vzz_1e21_V_per_m2": 12.0, "asymmetry": 0.68}, "Te2": {"Vzz_1e21_V_per_m2": 13.4, "asymmetry": 0.05}, "Te3": {"Vzz_1e21_V_per_m2": -18.9, "asymmetry": 0.06}}}, "ground_state": {"method": "r²SCAN+rVV10", "program": "dft", "energy_above_hull_meV_per_atom": 0, "magnetic_order": "ferromagnetic", "kind_of_order_is_decided_in_this_method": false}, "notes_on_the_results": {"notes": ["By Löwdin's projections, Mn's d orbitals hold 5.42 electrons, and dxy + dx²−y² − (dxz + dyz)/2 − dz² is −0.06, with z along the axis of Vzz. These counts move charge from anions to cations, so they compare only between sites with like neighbours, and to about 0.03 electron. A positive imbalance makes Vzz more positive, but uneven p orbitals, which aren't counted, often outweigh it.", "At Mo1, Mo2, Mo3, Te1, Te2 and Te3, a coarser mesh of k-points may change the gradient by up to a quarter, or by 0.04 × 10²¹ V/m² where it is small.", "The remaining notes are on the crystal's structure and ground state.", "The magnetic order is undecided, since the lowest states are too close to rank with confidence."]}, "run_times": {"this_property": ["r²SCAN+rVV10 single point with electric field gradients, 2 runs (13 atoms, spin-polarised): 88 s (288 k-points) and 2.6 min (735 k-points) on 16 vCPUs (AMD EPYC).", "r²SCAN+rVV10 single point (13 atoms, 288 k-points, spin-polarised): 86 s on 16 vCPUs (AMD EPYC).", "Together these used 88 vCPU-minutes."]}}